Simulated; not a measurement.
{"formula": "C26H30Cu2N4O10", "space_group": "P-1", "property": "orbital make-up of the electronic states", "method": {"name": "r²SCAN+rVV10, with Löwdin's projections of the states", "program": "our DFT code", "known_error": "In our tests on 61 crystals, our DFT code and VASP agreed within 0.05 eV on a centre and 1 point on a share nine times in ten, but another choice of orbitals often changes a share by 10 to 60% of itself, and typically moves a centre by 0.1 eV, or by 0.3 for an early metal's d and 0.7 for a metal's p."}, "notes": ["Our DFT code projects the states on free atoms' orbitals, made orthogonal by Löwdin's method, and our own script averages over energy, so counts and shares are approximate.", "A shell's centre is the mean energy of the middle 80% of its filled states, over all its element's atoms, and its marks are the means around their 10% and 90% points. Its count includes its share of the bonds, so a formally empty shell has one too.", "Energies are from the valence-band top, and states are counted down to −12 eV. A shell may have gaps between its marks, so its centre is a mean and needn't be a level. Weight in a distant band can pull a mark far out, and the centre too.", "The shares of the highest filled and the lowest empty state are means over any states that are degenerate with them. Those within 0.3 eV can differ, since a flatter band nearby can outweigh that state.", "The rest of the states lies in shells that aren't named, such as most elements' outer s, or in no orbital, as between the atoms. Most metals' empty p shells aren't projected on, so their neighbours' counts and shares take in part of that weight.", "The remaining notes are on the crystal's structure and ground state.", "r²SCAN binds monovalent Cu in oxides too weakly against divalent Cu and the metal, by about 0.1 eV for each Cu atom in our test against measurement. So it makes Cu₂O unstable against CuO and Cu, though the real one is stable.", "Without a U, the gap in r²SCAN+rVV10 of a compound with moments on an open d shell can be several times too narrow.", "r²SCAN+rVV10 can choose the wrong magnetic order, or give one to a crystal that really has none."], "caution": "Some of these results are doubtful; see the notes after them.", "values": {"filled_shells": {"N 2p": {"electrons_per_atom": 3.6, "centre_eV": -5.17, "lower_mark_eV": -10.3, "upper_mark_eV": -1.1}, "H 1s": {"electrons_per_atom": 0.7, "centre_eV": -5.63, "lower_mark_eV": -9.9, "upper_mark_eV": -2.7}, "Cu 3d": {"electrons_per_atom": 9.2, "centre_eV": -2.19, "lower_mark_eV": -4.5, "upper_mark_eV": -0.6}, "C 2p": {"electrons_per_atom": 2.6, "centre_eV": -5.42, "lower_mark_eV": -9.3, "upper_mark_eV": -2.3}, "O 2p": {"electrons_per_atom": 4.7, "centre_eV": -4.03, "lower_mark_eV": -8.0, "upper_mark_eV": -1.2}}, "shares_within_0.3_eV_of_the_valence_band_top_percent": {"Cu 3d": 65, "N 2p": 13, "O 2p": 11, "C 2p": 3, "H 1s": 1, "the rest": 7}, "shares_within_0.3_eV_of_the_conduction_band_bottom_percent": {"Cu 3d": 61, "O 2p": 29, "C 2p": 4, "the rest": 5}, "shares_of_the_highest_filled_state_percent": {"Cu 3d": 64, "N 2p": 13, "O 2p": 11, "C 2p": 3, "H 1s": 1, "the rest": 7}, "shares_of_the_lowest_empty_state_percent": {"Cu 3d": 62, "O 2p": 28, "C 2p": 4, "H 1s": 1, "the rest": 5}}, "structure": {"cell": {"a": 8.358, "b": 8.44, "c": 10.898, "alpha": 69.17, "beta": 67.89, "gamma": 75.51}, "sites": [["N", "2i", 0.183, 0.3296, 0.0326], ["N", "2i", 0.2343, 0.9023, 0.1905], ["H", "2i", 0.0232, 0.6484, 0.0375], ["H", "2i", 0.0407, 0.9626, 0.1019], ["H", "2i", 0.0813, 0.6351, 0.8663], ["H", "2i", 0.1133, 0.5483, 0.3384], ["H", "2i", 0.1912, 0.4617, 0.5473], ["H", "2i", 0.2014, 0.2813, 0.1268], ["H", "2i", 0.2319, 0.8691, 0.8924], ["H", "2i", 0.3115, 0.4457, 0.2486], ["H", "2i", 0.358, 0.5631, 0.4079], ["H", "2i", 0.361, 0.1777, 0.5476], ["H", "2i", 0.3686, 0.615, 0.696], ["H", "2i", 0.4419, 0.7962, 0.691], ["H", "2i", 0.4434, 0.8319, 0.264], ["H", "2i", 0.4677, 0.3141, 0.5685], ["H", "2i", 0.4607, 0.2568, 0.1229], ["Cu", "2i", 0.0727, 0.973, 0.3814], ["C", "2i", 0.0082, 0.4026, 0.0287], ["C", "2i", 0.1318, 0.2783, 0.4025], ["C", "2i", 0.1767, 0.9108, 0.0888], ["C", "2i", 0.2152, 0.4388, 0.3508], ["C", "2i", 0.2586, 0.8461, 0.5856], ["C", "2i", 0.2827, 0.857, 0.9738], ["C", "2i", 0.2953, 0.4472, 0.453], ["C", "2i", 0.3083, 0.3053, 0.917], ["C", "2i", 0.3995, 0.8362, 0.1812], ["C", "2i", 0.4143, 0.7377, 0.6275], ["C", "2i", 0.4259, 0.2928, 0.4931], ["C", "2i", 0.4543, 0.7866, 0.9657], ["C", "2i", 0.4857, 0.2263, 0.9275], ["O", "2i", 0.0382, 0.2365, 0.5272], ["O", "2i", 0.1346, 0.9052, 0.6756], ["O", "2i", 0.1629, 0.1943, 0.3176], ["O", "2i", 0.2598, 0.8662, 0.4649], ["O", "2i", 0.2814, 0.3466, 0.8052]], "relaxed_in": "r²SCAN+rVV10", "starting_structure": "a measured one from the Crystallography Open Database"}, "ground_state": {"method": "r²SCAN+rVV10", "program": "our DFT code", "energy_above_hull_meV_per_atom": 170, "magnetic_order": "antiferromagnetic"}, "notes_on_the_results": {"notes": ["What a shell has below the lowest energy that is counted, as in the 2s bands of N, O and F, is left out, so its count can be short. That limit may run through a band here, so the marks and centres of N 2p may depend on it."]}, "run_times": {"this_property": ["Our DFT code, r²SCAN+rVV10 single point with density of states (72 atoms, 48 k-points, 336-point k-mesh for the density of states, spin-polarised): 17 min on 16 vCPUs (AMD EPYC)."]}}